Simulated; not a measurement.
{"property": "formation energy and charge levels of a defect in a 2D semiconductor or insulator", "host": "monolayer SnO (litharge type)", "formula": "SnO", "defect": "an adatom of Bi", "symbol": "Bi_ad", "series": ["Adatoms on monolayer SnO, with what is put in changing", "Monolayers with Bi as an adatom, with the host changing"], "method": "Plane-wave PAW DFT in our DFT code, on a free-standing monolayer that repeats only in its plane, with no symmetry and no vibrations. r²SCAN+rVV10 made 71 rough relaxations in a cell of 64 sites at one k-point, from different sites, remade bonds, random moves and net spins, and from the lowest neutral shapes among 120 relaxations in a learned potential. The search had no starts from the learned potential PET-MAD. In 3,051 other cases its starts gave a neutral form over 0.1 eV (4% of a typical gap) below the other first starts' in 1.0%, and such a form of another defect in 2.4%. That test covered only neutral states. r²SCAN+rVV10 relaxed the lowest few at each charge in the main cell of 100 sites at Γ, and HSE06, which has no dispersion here, relaxed the lowest few of those, and each charge's shape at the next. r²SCAN+rVV10 also tried HSE06's lowest. rev-vdW-DF2 relaxed only r²SCAN+rVV10's lowest, or failing that HSE06's. Each of these three functionals has its own lattice, which is held. Forces were brought under 0.025 eV/Å. The charges from −2 to +2 were tried. The screened hybrid is a single point on HSE06's structure. It is r²SCAN with a share of exact exchange that follows the sheet's calculated screening, from 21% at short range to 100% at long range. Spin–orbit coupling is only in the values that name it, which are single points with any moment along the normal. Each listed charge's lowest state in the main cell was tested by our DFT code's search for lower electronic states. A charged cell is corrected to a lone defect by our own form of the dielectric-slab correction (after Komsa and others, Phys. Rev. X 4, 031044), with r²SCAN+rVV10's static polarisabilities and the far atoms' potentials.", "lab_check_and_known_error": "This kind missed its lab check for levels, sites and ionisation energies, and passed it for the type of doping. The levels were measured by tunnelling in Mo and W dichalcogenides on substrates, while these sheets are free, and are themselves uncertain by 0.1 to 0.35 eV. With spin–orbit shifts added, HSE06's one-electron levels missed 21 measured depths by 0.30 eV on average (14% of the gap, against a mark of 10%), mostly by being shallower, and ordered 87% of clearly different pairs rightly. Its charge transition levels missed 12 by 0.29 eV (15%), the screened hybrid's by 0.27 (14%), and both ordered only 55% rightly. HSE06 had the measured type of doping in 24 of 26 cases, and the site, shape or spin in 10 of 14, some of them measured on thicker crystals, and two hosts' ionisation energies missed by 3% on average. Before doubtful measurements were set aside those were 25 of 29, 10 of 15 and, for three hosts, 6%. No formation energy was checked against a measurement. In r²SCAN+rVV10, and mostly in Mo and W dichalcogenides, a cell about twice as large moved formation energies and levels by 0.02 eV on average (under 1% of the mean energy or gap), though a shallow carrier's can move by 0.2. In that functional VASP repeated 49 formation energies to 0.02 eV on average (0.7% of their mean size), and 99 levels to under 0.01 eV (0.3% of the gap). In 59 cases from across this kind, a search with three times the starts found an HSE06 state that was over 0.1 eV lower (4% of a typical gap) at 10 of 195 charges, by up to 0.85 eV, though at none in a Mo or W dichalcogenide.", "definitions": "A defect counts as named while its guests stay near their sites and no other atom leaves its own by most of a bond. Other defects of the same atoms, such as swaps, weren't searched in full. Charge transition levels are thermodynamic, between the lowest shapes and spins found at each charge, and include the weakly screened energy of charging a sheet in vacuum. Of the band gaps, only the screened hybrid's and G₀W₀'s have that energy too, so a level just beyond another method's edge (a negative depth) can be inside a free sheet's gap. The screened hybrid's depths can be a few tenths of an eV too large, as its gap is mostly wider than G₀W₀'s and lacks spin–orbit coupling. A substrate or a dielectric would narrow the gap, and make donors and acceptors shallower. A carrier spreads over the cell if its mean weight on the outer half of the atoms is over 60% of that on all. A charge that is only such a carrier isn't counted, and a method that doesn't hold a charge has no value for its levels. A defect that is positive at mid-gap acts as a donor, and one that is negative as an acceptor, while a neutral one may still be a deep trap. There two charges are given where a level lies within 0.1 eV, and a neutral defect's spread carrier counts as given up. The screening length is 2π times the in-plane polarisability. One-electron levels are Kohn–Sham eigenvalues above that method's valence band, aligned by the far atoms with no charge correction. They're among the ten bands on either side of the last filled one, less those that spread over the cell. Without spin or spin–orbit coupling each holds two electrons. HSE06's solid reservoirs have r²SCAN+rVV10's cells, which are scaled to its own minimum unless they hold layers, chains or molecules. In a limit that is rich in one of the host's elements, the monolayer sets the other's, and no further compound is considered. A method in which the monolayer is unstable against its elements has no such limits. Heights count from the bent sheet, and nearest atoms are in Å from the defect's middle, with z along the normal. Moments are Hirshfeld's. A small v is a vacancy.", "notes": ["The defects' structures include a slight distortion of the whole sheet.", "In the screened hybrid the charge +2 isn't listed as stable, since it's the lowest only at Fermi levels where the perfect sheet itself traps carriers, or within 0.05 eV of those.", "In HSE06 and the screened hybrid the charge -2 isn't listed as stable, since it's the lowest only at Fermi levels where the perfect sheet itself traps carriers, or within 0.05 eV of those."], "host_values": {"lattice_constants_Å": {"HSE06": [3.778], "r²SCAN+rVV10": [3.755], "rev-vdW-DF2": [3.815]}, "bonds_in_HSE06_Å": {"Sn–O": [2.22]}, "band_gap_eV": {"HSE06": 3.99, "screened hybrid": 5.62, "r²SCAN+rVV10": 3.42, "rev-vdW-DF2": 3.05, "r²SCAN+rVV10 with spin–orbit coupling": 3.41, "G₀W₀ from r²SCAN, on HSE06's structure": 5.5}, "valence_band_from_the_vacuum_eV": {"HSE06": -6.1, "screened hybrid": -7.05, "r²SCAN+rVV10": -5.85, "rev-vdW-DF2": -5.58, "r²SCAN+rVV10 with spin–orbit coupling": -5.86}, "static_screening_length_in_r²SCAN+rVV10_Å": 35.6, "carriers_trapped_by_the_perfect_sheet": {"about": "In the same cells and methods, the sheet with no defect was searched for a pair of holes or of electrons that traps itself, from joined atoms and broken bonds, and in HSE06 for a single carrier, from a few distortions. A positive depth means that they are lower trapped than in the band, and a negative one that the state is metastable. No barrier to trapping was calculated, and none of this was checked against a measurement.", "states": [{"carriers": "an electron", "structure_in_HSE06": "Of the host's atoms, these have drawn apart: O–Sn from 2.22 to 3.40 Å (×2). The sheet bends by 0.2 Å across the cell. The largest moment is 0.62 μB, on Sn.", "transition": "(0/-1)", "below_the_conduction_band_eV": {"HSE06": 0.28, "screened hybrid": 0.99}}, {"carriers": "two electrons", "structure_in_HSE06": "Of the host's atoms, these have drawn together: Sn–Sn from 3.78 to 2.96 Å. Of the host's atoms, these have drawn apart: O–Sn from 2.22 to 3.37 Å (×2) and O–Sn from 2.22 to 3.41 Å (×2). The sheet bends by 0.2 Å across the cell.", "transition": "(0/-2)", "below_the_conduction_band_eV": {"HSE06": 0.14, "screened hybrid": 0.84, "r²SCAN+rVV10": -0.21}}, {"carriers": "a hole", "structure_in_HSE06": "No bond is made or broken. The largest moment is 0.52 μB, on Sn.", "transition": "(+1/0)", "above_the_valence_band_eV": {"HSE06": 0.01, "screened hybrid": 0.78}}, {"carriers": "two holes", "structure_in_HSE06": "One O lies 0.25 Å from the sheet's middle plane, with 1 O at 1.45 Å and 2 Sn at 2.18 and 2.20 Å. A site of O is empty, and around it Sn–Sn is 3.74, 3.85, 3.89, 4.02, 4.16 and 4.33 Å, against 3.54 and 3.78 Å in the perfect sheet. Of the host's atoms, these have drawn apart: O–Sn from 2.22 to 2.68 Å and O–Sn from 2.22 to 2.90 Å. The sheet bends by 0.3 Å across the cell.", "transition": "(+2/0)", "above_the_valence_band_eV": {"HSE06": -1.02, "screened hybrid": -0.39, "r²SCAN+rVV10": -1.55}}]}, "formation_energy_eV_per_formula_unit": {"HSE06": -2.35, "r²SCAN+rVV10": -2.63, "rev-vdW-DF2": -2.62}}, "formation_energy_when_neutral_eV": {"from solid Bi (R-3m)": {"HSE06": 1.73, "r²SCAN+rVV10": 1.79, "rev-vdW-DF2": 1.9}}, "energy_released_as_the_free_neutral_atom_joins_the_sheet_eV": {"HSE06": 0.57, "r²SCAN+rVV10": 0.76, "rev-vdW-DF2": 0.88}, "charge_with_the_Fermi_level_at_mid_gap": {"HSE06": "+1 or 0", "screened hybrid": "+1 or 0", "r²SCAN+rVV10": "0", "rev-vdW-DF2": "0"}, "charges_stable_within_the_gap": {"HSE06": [1, 0, -1], "screened hybrid": [1, 0, -1]}, "charge_transition_levels": [{"transition": "(+2/+1)", "from_the_vacuum_eV": {"HSE06": -6.24, "screened hybrid": -6.36, "r²SCAN+rVV10": -6.33, "rev-vdW-DF2": -6.21, "r²SCAN+rVV10 with spin–orbit coupling": -6.45}, "above_the_valence_band_eV": {"HSE06": -0.14, "screened hybrid": 0.69, "r²SCAN+rVV10": -0.48, "rev-vdW-DF2": -0.63, "r²SCAN+rVV10 with spin–orbit coupling": -0.59}, "below_the_conduction_band_eV": {"HSE06": 4.13, "screened hybrid": 4.93, "r²SCAN+rVV10": 3.9, "rev-vdW-DF2": 3.68, "r²SCAN+rVV10 with spin–orbit coupling": 4.0}, "notes_on_the_results": {"caution": ["In HSE06 and the screened hybrid the perfect sheet's own level for trapped holes is deeper than this one or within 0.2 eV of it, so in this step the defect holds them little better, if at all."]}}, {"transition": "(+1/0)", "from_the_vacuum_eV": {"HSE06": -4.17, "screened hybrid": -4.34, "r²SCAN+rVV10": -4.37, "rev-vdW-DF2": -4.28, "r²SCAN+rVV10 with spin–orbit coupling": -4.43}, "above_the_valence_band_eV": {"HSE06": 1.93, "screened hybrid": 2.72, "r²SCAN+rVV10": 1.48, "rev-vdW-DF2": 1.3, "r²SCAN+rVV10 with spin–orbit coupling": 1.43}, "below_the_conduction_band_eV": {"HSE06": 2.06, "screened hybrid": 2.9, "r²SCAN+rVV10": 1.93, "rev-vdW-DF2": 1.75, "r²SCAN+rVV10 with spin–orbit coupling": 1.98}}, {"transition": "(0/-1)", "from_the_vacuum_eV": {"HSE06": -3.74, "screened hybrid": -3.77, "r²SCAN+rVV10": -3.68, "rev-vdW-DF2": -3.7, "r²SCAN+rVV10 with spin–orbit coupling": -3.58}, "above_the_valence_band_eV": {"HSE06": 2.36, "screened hybrid": 3.29, "r²SCAN+rVV10": 2.18, "rev-vdW-DF2": 1.89, "r²SCAN+rVV10 with spin–orbit coupling": 2.28}, "below_the_conduction_band_eV": {"HSE06": 1.63, "screened hybrid": 2.33, "r²SCAN+rVV10": 1.24, "rev-vdW-DF2": 1.16, "r²SCAN+rVV10 with spin–orbit coupling": 1.13}}, {"transition": "(-1/-2)", "from_the_vacuum_eV": {"HSE06": -2.29, "screened hybrid": -2.45, "r²SCAN+rVV10": -2.34, "rev-vdW-DF2": -2.31, "r²SCAN+rVV10 with spin–orbit coupling": -2.37}, "above_the_valence_band_eV": {"HSE06": 3.81, "screened hybrid": 4.6, "r²SCAN+rVV10": 3.51, "rev-vdW-DF2": 3.28, "r²SCAN+rVV10 with spin–orbit coupling": 3.49}, "below_the_conduction_band_eV": {"HSE06": 0.18, "screened hybrid": 1.02, "r²SCAN+rVV10": -0.09, "rev-vdW-DF2": -0.23, "r²SCAN+rVV10 with spin–orbit coupling": -0.08}, "notes_on_the_results": {"caution": ["In HSE06 and the screened hybrid the perfect sheet's own level for trapped electrons is deeper than this one or within 0.2 eV of it, so in this step the defect holds them little better, if at all."]}}], "agreement_of_the_methods": "HSE06, r²SCAN+rVV10 and rev-vdW-DF2 agree on the sign of the formation energy from the elements, and span 0.17 eV, or 9% of the largest. HSE06, screened hybrid, r²SCAN+rVV10 and rev-vdW-DF2 agree on its charge at mid-gap, though a level lies close to there. From the vacuum, the 4 functionals' (+2/+1) levels span 0.15 eV, or 4% of HSE06's gap. From the vacuum, the 4 functionals' (+1/0) levels span 0.20 eV, or 5% of HSE06's gap. From the vacuum, the 4 functionals' (0/-1) levels span 0.09 eV, or 2% of HSE06's gap. From the vacuum, the 4 functionals' (-1/-2) levels span 0.16 eV, or 4% of HSE06's gap.", "states": [{"charge": 2, "method": "HSE06", "net_spin_μB": 1, "structure": "One Bi lies 2.10 Å beyond the sheet's outer plane of atoms, in line with a site of O along the normal, with 2 Sn at 2.92 Å. The sheet bends by 0.4 Å across the cell.", "largest_moments_μB": ["Bi 0.85"], "Bader_charges_e": ["Bi +0.26"], "one_electron_levels_in_the_gap_eV": {"HSE06": ["2.79 (×2): up, empty, 40% on Bi, 38% on Sn, 22% on O", "3.84 (×2): up, empty, 70% on Sn, 29% on O", "3.90: up, empty, 70% on Sn, 29% on O", "1.22: down, empty, 74% on Bi, 17% on Sn, 9% on O", "2.92: down, empty, 44% on Sn, 33% on Bi, 24% on O", "2.97: down, empty, 51% on Bi, 30% on Sn, 19% on O", "3.85 (×2): down, empty, 70% on Sn, 29% on O", "3.91: down, empty, 70% on Sn, 29% on O"], "r²SCAN+rVV10 with spin–orbit coupling": ["0.56: empty", "2.00: empty", "2.08: empty", "2.51: empty", "2.55: empty", "3.23 (×2): empty", "3.28 (×2): empty", "3.31 (×2): empty", "3.38 (×2): empty"]}, "charge_correction_eV": 3.16, "nearest_atoms": ["Bi 0.00 0.00 2.86", "Sn 1.63 0.14 0.43", "Sn -1.64 -0.13 0.44", "O 0.00 0.00 -0.89", "O 1.87 -1.80 -0.27", "O -1.87 1.81 -0.27", "O 1.58 2.06 -0.35", "O -1.59 -2.05 -0.36"]}, {"charge": 1, "method": "HSE06", "net_spin_μB": 0, "structure": "One Bi lies 2.12 Å beyond the sheet's outer plane of atoms, in line with a site of O along the normal, with 2 Sn at 2.85 Å. The sheet bends by 0.4 Å across the cell.", "Bader_charges_e": ["Bi -0.06"], "one_electron_levels_in_the_gap_eV": {"HSE06": ["0.91: filled, 72% on Bi, 19% on Sn, 9% on O", "3.21: empty, 47% on Sn, 29% on Bi, 24% on O", "3.52: empty, 50% on Bi, 31% on Sn, 20% on O"], "r²SCAN+rVV10 with spin–orbit coupling": ["0.68 (×2): filled", "2.50 (×2): empty", "3.02 (×2): empty", "3.32 (×2): empty"]}, "charge_correction_eV": 0.78, "nearest_atoms": ["Bi 0.00 0.00 2.99", "Sn -1.62 -0.05 0.64", "Sn 1.63 0.08 0.65", "O 0.00 0.01 -0.74", "O 1.83 -1.85 -0.21", "O -1.82 1.89 -0.20", "O -1.68 -1.99 -0.25", "O 1.68 2.02 -0.24"], "next_states_found": [{"higher_by_eV": {"HSE06": 0.55}, "net_spin_μB": 2, "structure": "One Bi lies 2.48 Å beyond the sheet's outer plane of atoms, leaning from its nearest atom, with 1 Sn at 2.87 Å. The sheet bends by 0.2 Å across the cell."}]}, {"charge": 0, "method": "HSE06", "net_spin_μB": 1, "structure": "One Bi lies 2.34 Å beyond the sheet's outer plane of atoms, with 2 Sn at 2.77 and 3.36 Å.", "largest_moments_μB": ["Bi 0.66", "Sn 0.16", "O 0.05"], "Bader_charges_e": ["Bi -0.26"], "one_electron_levels_in_the_gap_eV": {"HSE06": ["1.39 (×2): up, filled, 64% on Bi, 24% on Sn, 10% on O", "3.82: up, empty, 48% on Sn, 27% on O, 25% on Bi", "1.60: down, filled, 72% on Bi, 20% on Sn, 8% on O", "2.80: down, empty, 53% on Bi, 33% on Sn, 14% on O", "3.90: down, empty, 55% on Sn, 28% on O, 17% on Bi"], "r²SCAN+rVV10 with spin–orbit coupling": ["0.87: filled", "1.15: filled", "1.73: filled", "2.35: empty", "3.28: empty", "3.33: empty"]}, "nearest_atoms": ["Bi 0.00 0.00 3.38", "Sn 1.08 -0.26 0.85", "Sn -2.43 -0.35 1.08", "O -0.74 -0.28 -0.32", "O 1.18 1.59 -0.23"], "next_states_found": [{"higher_by_eV": {"HSE06": 0.02}, "net_spin_μB": 1, "structure": "One Bi lies 2.22 Å beyond the sheet's outer plane of atoms, bridging two atoms, with 2 Sn at 2.82 and 3.19 Å. Of the host's atoms, these have drawn apart: O–Sn from 2.22 to 2.71 Å, O–Sn from 2.22 to 3.07 Å and O–Sn from 2.22 to 3.13 Å. The sheet bends by 0.1 Å across the cell."}]}, {"charge": -1, "method": "HSE06", "net_spin_μB": 0, "structure": "One Bi lies 2.33 Å beyond the sheet's outer plane of atoms, bridging two atoms, with 2 Sn at 2.76 and 3.00 Å. Of the host's atoms, these have drawn apart: O–Sn from 2.22 to 3.25 Å and O–Sn from 2.22 to 3.32 Å. The sheet bends by 0.2 Å across the cell.", "Bader_charges_e": ["Bi -0.48"], "one_electron_levels_in_the_gap_eV": {"HSE06": ["0.15: filled, 59% on Sn, 40% on O", "1.18: filled, 45% on Bi, 43% on Sn, 12% on O", "1.63: filled, 64% on Bi, 26% on Sn, 10% on O", "3.70: empty, 65% on Sn, 23% on O, 12% on Bi", "3.89: empty, 59% on Sn, 28% on O, 14% on Bi"], "r²SCAN+rVV10 with spin–orbit coupling": ["0.09 (×2): filled", "0.19 (×2): filled", "0.86 (×2): filled", "1.65 (×2): filled", "3.15 (×2): empty", "3.33 (×2): empty"]}, "charge_correction_eV": 0.76, "nearest_atoms": ["Bi 0.00 0.00 3.48", "Sn -1.11 -0.49 1.00", "Sn 2.30 -0.53 1.63", "O 0.81 -0.75 0.01", "O -0.99 1.27 -0.17", "Sn -1.02 3.15 1.16"]}, {"charge": -2, "method": "HSE06", "net_spin_μB": 1, "structure": "One Bi lies 2.26 Å beyond the sheet's outer plane of atoms, in line with a site of Sn on the sheet's far side along the normal, with 2 Sn at 3.03 Å. Of the host's atoms, these have drawn apart: O–Sn from 2.22 to 3.10 Å, O–Sn from 2.22 to 3.12 Å, O–Sn from 2.22 to 3.16 Å and O–Sn from 2.22 to 3.17 Å. The sheet bends by 0.3 Å across the cell.", "largest_moments_μB": ["Bi 0.67", "Sn 0.11", "Sn 0.09"], "Bader_charges_e": ["Bi -0.62"], "one_electron_levels_in_the_gap_eV": {"HSE06": ["0.04: up, filled, 60% on Sn, 39% on O", "0.13 (×2): up, filled, 60% on Sn, 40% on O", "0.96: up, filled, 53% on Bi, 34% on Sn, 13% on O", "1.33: up, filled, 47% on Sn, 39% on Bi, 14% on O", "1.46: up, filled, 55% on Bi, 32% on Sn, 13% on O", "3.77: up, empty, 69% on Sn, 26% on O, 5% on Bi", "3.82: up, empty, 69% on Sn, 26% on O, 5% on Bi", "0.04: down, filled, 60% on Sn, 39% on O", "0.11 (×2): down, filled, 60% on Sn, 40% on O", "0.13: down, filled, 60% on Sn, 39% on O", "1.13: down, filled, 52% on Bi, 35% on Sn, 13% on O", "1.46: down, filled, 48% on Sn, 38% on Bi, 14% on O", "2.74: down, empty, 50% on Bi, 37% on Sn, 13% on O", "3.82: down, empty, 69% on Sn, 27% on O", "3.91: down, empty, 66% on Sn, 27% on O, 7% on Bi"], "r²SCAN+rVV10 with spin–orbit coupling": ["0.06 (×2): filled", "0.10 (×2): filled", "0.15 (×4): filled", "0.59: filled", "0.65: filled", "1.48: filled", "1.53: filled", "1.68: filled", "2.38: empty", "3.22: empty", "3.28 (×2): empty", "3.36: empty"]}, "charge_correction_eV": 3.09, "nearest_atoms": ["Bi 0.00 0.00 3.73", "Sn 1.68 -1.63 1.80", "Sn -1.64 1.68 1.81", "Sn 1.97 1.98 1.55", "Sn -1.95 -1.95 1.41"]}], "run_times": ["r²SCAN+rVV10 single point in our DFT code (64 atoms): 26 s on 4 vCPUs (AMD EPYC).", "r²SCAN+rVV10 rough relaxations of the search, up to eight in turn, in our DFT code, 15 runs (65 atoms): 278 to 3,108 s each on 4 vCPUs (AMD EPYC, AMD EPYC 9755).", "relaxations with a learned potential, and not DFT (65 atoms): 11 s on one shared H100.", "r²SCAN+rVV10 single point in our DFT code, 7 runs (100 to 101 atoms): 32 to 180 s each on 16 vCPUs (AMD EPYC, AMD EPYC 9755, Intel Xeon 6975P-C).", "r²SCAN+rVV10 relaxation in our DFT code, 7 runs (101 atoms): 139 to 475 s each on 16 vCPUs (AMD EPYC 9755, Intel Xeon 6975P-C).", "HSE06 single point in our DFT code (100 atoms): 16 s on one H200.", "HSE06 relaxation in our DFT code, 15 runs (101 atoms): 13 to 50 s each on one H100.", "HSE06 search for a lower electronic state in our DFT code, 6 runs (101 atoms): 30 to 47 s each on one H100.", "r²SCAN+rVV10 search for a lower electronic state in our DFT code, 6 runs (101 atoms): 199 to 456 s each on 16 vCPUs (AMD EPYC 9755, Intel Xeon 6975P-C).", "screened hybrid single point in our DFT code (100 atoms): 31 s on one H200.", "screened hybrid single point with a search for a lower electronic state in our DFT code, 5 runs (101 atoms): 47 to 118 s each on one H100.", "rev-vdW-DF2 single point in our DFT code (100 atoms): 28 s on 16 vCPUs (AMD EPYC).", "rev-vdW-DF2 relaxation with a search for a lower electronic state in our DFT code, 5 runs (101 atoms): 137 to 393 s each on 16 vCPUs (AMD EPYC 9755, Intel Xeon 6975P-C).", "r²SCAN+rVV10 spin–orbit single point in our DFT code (100 atoms): 14 s on one H100.", "r²SCAN+rVV10 spin–orbit single point with a search for a lower electronic state in our DFT code, 5 runs (101 atoms): 12 to 34 s each on one H100."]}